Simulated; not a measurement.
{"formula": "YSc", "space_group": "Cm", "property": "plasma frequency and Fermi velocity", "method": {"name": "r²SCAN", "program": "The DFT code and BoltzTraP2 26.3.1", "known_error": "In our tests on 28 metals, its plasma frequencies missed the measured ones by 13% in the median and were mostly too high, most of all in the magnets Fe and FeSn, at 1.7 and 2.6 times the measured."}, "notes": ["BoltzTraP2 interpolated the bands from 428 irreducible k-points. The sums over the Fermi surface are at 300 K, without spin–orbit coupling. The plasma frequency is Drude's, unscreened. All electrons are taken to have one mean free path λ, which isn't calculated. Correlations that make electrons heavier are left out.", "These are the figures of the magnetic order that is given, and can change much with that order.", "The remaining notes are on the crystal's structure and ground state.", "r²SCAN can give a metal moments that are too large, or that the real one lacks, and can choose the wrong order."], "caution": "The crystal's structure or ground state is in some doubt; see the notes after the results.", "structure": {"cell": {"a": 12.558, "b": 3.5, "c": 8.198, "beta": 104.33}, "sites": [["Y", "2a", 0, 0, 0], ["Y", "2a", 0.0482, 0, 0.6092], ["Y", "2a", 0.369, 0, 0.2786], ["Sc", "2a", 0.3162, 0, 0.6701], ["Sc", "2a", 0.6569, 0, 0.3402], ["Sc", "2a", 0.7188, 0, 0.9407]], "relaxed_in": "r²SCAN", "starting_structure": "a calculated one from the Alexandria database"}, "values": {"plasma_frequency_eV": 1.77, "rms_fermi_velocity_1e5_m_per_s": 2.13, "resistivity_times_mean_free_path_1e-16_ohm_m2": 34.7, "lowest_plasma_frequency_eV": 1.12, "highest_plasma_frequency_eV": 2.44, "resistivity_times_mean_free_path_along_best_axis_1e-16_ohm_m2": 18.7, "resistivity_times_mean_free_path_along_worst_axis_1e-16_ohm_m2": 80.0}, "ground_state": {"method": "r²SCAN", "program": "dft", "energy_above_hull_meV_per_atom": 42, "magnetic_order": "antiferromagnetic", "kind_of_order_is_decided_in_this_method": false}, "notes_on_the_results": {"notes": ["The plasma frequency is 2.44 eV along b, 1.48 at 7° from the normal to the ab plane and 1.12 at 7° from a, with a root mean square of 1.77. On their own k-mesh, these sums have 0.77 states per eV and atom at the Fermi level.", "The resistivity times λ is 18.7 × 10⁻¹⁶ Ω m² along b, 49.1 at 5° from the normal to the ab plane and 80.0 at 5° from a, with a harmonic mean of 34.7.", "The remaining notes are on the crystal's structure and ground state.", "Another structure of this formula, one from Alexandria in space group Pmma, lies 11 meV per atom below the crystal.", "The magnetic order is undecided, since the lowest states are too close to rank with confidence."]}, "run_times": {"this_property": ["r²SCAN single point with band energies, 5 runs (12 atoms, 240 k-points, spin-polarised): from 50 s (bands at 169 k-points) to 3.0 min (bands at 428 k-points) on 16 vCPUs, summing to 9.8 min.", "BoltzTraP2, band interpolation and Boltzmann transport, 3 runs (12 atoms): from 5 s (24 bands, 64 irreducible k-points) to 7 s (22 bands, 428 irreducible k-points) on 4 vCPUs (AMD EPYC), summing to 18 s.", "Together these used 2.6 vCPU-hours."]}}